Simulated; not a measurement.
{"formula": "NiPtGe2", "space_group": "Pmn2_1", "property": "plasma frequency and Fermi velocity", "method": {"name": "r²SCAN", "program": "The DFT code and BoltzTraP2 26.3.1", "known_error": "In our tests on 28 metals, its plasma frequencies missed the measured ones by 13% in the median and were mostly too high, most of all in the magnets Fe and FeSn, at 1.7 and 2.6 times the measured."}, "notes": ["BoltzTraP2 interpolated the bands from 702 irreducible k-points. The sums over the Fermi surface are at 300 K, without spin–orbit coupling. The plasma frequency is Drude's, unscreened. All electrons are taken to have one mean free path λ, which isn't calculated. Correlations that make electrons heavier are left out."], "caution": "The crystal's structure or ground state is in some doubt; see the notes after the results.", "structure": {"cell": {"a": 3.615, "b": 5.519, "c": 6.006}, "sites": [["Ni", "2a", 0, 0.2511, 0], ["Pt", "2a", 0, 0.7444, 0.1159], ["Ge", "2a", 0, 0.0588, 0.3941], ["Ge", "2a", 0, 0.5695, 0.7167]], "relaxed_in": "r²SCAN", "starting_structure": "a calculated one from the Open Quantum Materials Database"}, "values": {"plasma_frequency_eV": 4.47, "rms_fermi_velocity_1e5_m_per_s": 6.32, "resistivity_times_mean_free_path_1e-16_ohm_m2": 16.4, "lowest_plasma_frequency_eV": 4.22, "highest_plasma_frequency_eV": 4.67, "resistivity_times_mean_free_path_along_best_axis_1e-16_ohm_m2": 14.7, "resistivity_times_mean_free_path_along_worst_axis_1e-16_ohm_m2": 19.3}, "ground_state": {"method": "r²SCAN", "program": "dft", "energy_above_hull_meV_per_atom": 24, "magnetic_order": "none"}, "notes_on_the_results": {"notes": ["The plasma frequency is 4.67 eV along a, 4.52 along b and 4.22 along c, with a root mean square of 4.47. On their own k-mesh, these sums have 0.29 states per eV and atom at the Fermi level.", "The resistivity times λ is 14.7 × 10⁻¹⁶ Ω m² along b, 15.8 along a and 19.3 along c, with a harmonic mean of 16.4.", "The remaining notes are on the crystal's structure and ground state.", "The crystal lies 24 meV per atom above another structure of this formula, one from OQMD in space group P2_1/m."]}, "run_times": {"this_property": ["r²SCAN single point with band energies (8 atoms, 400 k-points, bands at 117 k-points): 61 s on 4 vCPUs (Intel Xeon).", "r²SCAN single point with band energies, 4 runs (8 atoms, 400 k-points): from 8 s (bands at 287 k-points) to 40 s (bands at 320 k-points) on 16 vCPUs, summing to 1.8 min.", "BoltzTraP2, band interpolation and Boltzmann transport, 3 runs (8 atoms, 4 bands): from 6 s (117 irreducible k-points) to 9 s (702 irreducible k-points) on 4 vCPUs (AMD EPYC), summing to 21 s.", "Together these used 35 vCPU-minutes."]}}